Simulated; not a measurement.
{"formula": "Ba4MgZn3", "space_group": "P4/mmm", "property": "plasma frequency and Fermi velocity", "method": {"name": "r²SCAN", "program": "The DFT code and BoltzTraP2 26.3.1", "known_error": "In our tests on 28 metals, its plasma frequencies missed the measured ones by 13% in the median and were mostly too high, most of all in the magnets Fe and FeSn, at 1.7 and 2.6 times the measured."}, "notes": ["BoltzTraP2 interpolated the bands from 3180 irreducible k-points. The sums over the Fermi surface are at 300 K, without spin–orbit coupling. The plasma frequency is Drude's, unscreened. All electrons are taken to have one mean free path λ, which isn't calculated. Correlations that make electrons heavier are left out."], "structure": {"cell": {"a": 5.87, "c": 8.32}, "sites": [["Ba", "4i", 0, 0.5, 0.2618], ["Mg", "1a", 0, 0, 0], ["Zn", "1b", 0, 0, 0.5], ["Zn", "1c", 0.5, 0.5, 0], ["Zn", "1d", 0.5, 0.5, 0.5]], "relaxed_in": "r²SCAN", "starting_structure": "a calculated one from the Alexandria database"}, "values": {"plasma_frequency_eV": 4.07, "rms_fermi_velocity_1e5_m_per_s": 5.67, "resistivity_times_mean_free_path_1e-16_ohm_m2": 17.4, "lowest_plasma_frequency_eV": 3.95, "highest_plasma_frequency_eV": 4.13, "resistivity_times_mean_free_path_along_best_axis_1e-16_ohm_m2": 16.9, "resistivity_times_mean_free_path_along_worst_axis_1e-16_ohm_m2": 18.4}, "ground_state": {"method": "r²SCAN", "program": "dft", "energy_above_hull_meV_per_atom": 52, "magnetic_order": "none"}, "notes_on_the_results": {"notes": ["The plasma frequency is 4.13 eV in the ab plane and 3.95 along c, with a root mean square of 4.07. On their own k-mesh, these sums have 0.71 states per eV and atom at the Fermi level.", "The resistivity times λ is 16.9 × 10⁻¹⁶ Ω m² in the ab plane and 18.4 along c, with a harmonic mean of 17.4."]}, "run_times": {"this_property": ["r²SCAN single point with band energies, 2 runs (8 atoms, 150 k-points): 20 s (bands at 39 k-points) and 24 s (bands at 84 k-points) on 4 vCPUs (AMD EPYC).", "r²SCAN single point with band energies, 10 runs (8 atoms, 150 k-points): from 12 s (bands at 320 k-points) to 32 s (bands at 1,590 k-points) on 16 vCPUs (AMD EPYC), summing to 3.1 min.", "BoltzTraP2, band interpolation and Boltzmann transport, 5 runs (8 atoms): from 5 s (8 bands, 84 irreducible k-points) to 16 s (8 bands, 1,224 irreducible k-points) on 4 vCPUs (AMD EPYC), summing to 41 s.", "BoltzTraP2, band interpolation and Boltzmann transport (8 atoms, 8 bands, 3,180 irreducible k-points): 45 s on 32 vCPUs (AMD EPYC).", "Together these used 80 vCPU-minutes."]}}